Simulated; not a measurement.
{"formula": "SrCu2Zn", "space_group": "R3m", "property": "relaxed structure and formation energy", "method": {"name": "r²SCAN", "program": "dft", "known_error": "On alloys and other crystals with few anions or none in our tests, it missed measured formation enthalpies by 0.05 eV per atom and volumes by 1.5% on average. Its competing phases and elements may have used any of our builds. Put on one zero, their energies agreed within 0.13 meV per atom in nine of ten, but about one magnetic run in fifty ended in another state."}, "notes": ["A learned potential took the relaxation's first steps, and DFT finished it. No distortion of lower symmetry was looked for, except any that an order of spins or orbitals brings, so the crystal may be unstable against one.", "The hull is built from a list of measured and predicted phases of these elements, in the same method. Most of those were relaxed by a learned potential and then loosely by DFT, which in a few left the potential's cell as it was.", "In our tests the cohesive energies of 22 transition metals missed by 0.4 eV per atom on average, and a compound carries its elements' errors in proportion.", "The states at the Fermi level are averaged over about 0.1 eV.", "A label such as Cu1 counts that element's sites, in the structure's order.", "The formation energy is relative to fcc Sr (ferromagnetic in r²SCAN, unlike the real metal; the moments lower that metal by about 8 meV per Sr atom), fcc Cu and hcp Zn."], "caution": "Some of these results are doubtful; see the notes after them.", "values": {"formation_energy_eV_per_atom": -0.137, "energy_above_hull_meV_per_atom": 24, "cohesive_energy_eV_per_atom": 2.9, "band_gap_eV": 0.0, "states_at_fermi_level_per_eV_per_atom": 0.44, "unenhanced_sommerfeld_coefficient_mJ_per_K2_per_mol_of_atoms": 1.04, "density_g_per_cm3": 5.63, "volume_Å3_per_atom": 20.66, "magnetic_order": "none", "dimensions_of_bonding": 3, "is_polar": true, "nearest_neighbours_Å": {"Cu–Cu": 2.46, "Cu–Zn": 2.48, "Sr–Zn": 3.04}, "neighbours": {"Sr": "4 Zn (1 at 3.04 and 3 at 3.35 Å) and 10 Cu at 3.05 to 3.67 Å", "Cu1": "3 Cu at 2.46 Å, 3 Zn at 2.56 Å and 4 Sr (1 at 3.05 and 3 at 3.35 Å)", "Cu2": "3 Cu at 2.46 Å, 3 Zn at 2.48 Å and 6 Sr (3 at 3.56 and 3 at 3.67 Å) [distorted icosahedron]", "Zn": "6 Cu (3 at 2.48 and 3 at 2.56 Å) and 4 Sr (1 at 3.04 and 3 at 3.35 Å)"}, "lowest_mixture_of_other_formulas": [{"formula": "SrCu2Zn3", "space_group": "Cmcm", "share_of_atoms": 0.5, "formation_energy_eV_per_atom": -0.209, "structure_is_from": "Alexandria"}, {"formula": "SrCu3", "space_group": "R-3m", "share_of_atoms": 0.333, "formation_energy_eV_per_atom": -0.062, "structure_is_from": "OQMD"}, {"formula": "SrCu", "space_group": "P6_3/mmc", "share_of_atoms": 0.167, "formation_energy_eV_per_atom": -0.076, "structure_is_from": "the Materials Project"}], "energy_above_that_mixture_meV_per_atom": 1}, "structure": {"cell": {"a": 4.23, "c": 16.002}, "sites": [["Sr", "3a", 0, 0, 0], ["Cu", "3a", 0, 0, 0.1903], ["Cu", "3a", 0, 0, 0.5046], ["Zn", "3a", 0, 0, 0.8099]], "relaxed_in": "r²SCAN", "before_relaxation": {"source": "a calculated one from the Alexandria database", "space_group": "R3m", "cell": {"a": 4.274, "c": 16.174}, "sites": [["Sr", "3a", 0, 0, 0], ["Cu", "3a", 0, 0, 0.1928], ["Cu", "3a", 0, 0, 0.5082], ["Zn", "3a", 0, 0, 0.8082]]}}, "notes_on_the_results": {"notes": ["The crystal lies 24 meV per atom above another structure of this formula, one from OQMD in space group R-3m. That structure has a formation energy of −0.161 eV per atom and 20.6 Å³ per atom, and is listed with 4 atoms in its primitive cell. On its own mesh of k-points, that structure's gap is zero in r²SCAN.", "No lower state came from starting with parallel spins."]}, "run_times": {"relaxation_and_ground_state": ["The learned potential PET-MAD, first guess at the structure, which DFT may not use (4 atoms): 39 s on 4 vCPUs (AMD EPYC).", "r²SCAN single point, 4 runs (4 atoms): from 9 s (500 k-points, light settings) to 24 s (500 k-points, spin-polarised, light settings) on 4 vCPUs (Intel Xeon), summing to 59 s.", "r²SCAN relaxation (4 atoms, 500 k-points, 5 steps): 17 s on 4 vCPUs (Intel Xeon).", "r²SCAN relaxation (4 atoms, 2,560 k-points, 5 steps): 16 s on 16 vCPUs (AMD EPYC).", "r²SCAN single point with band energies (4 atoms, 675 k-points, bands at 264 k-points): 30 s on 4 vCPUs (Intel Xeon).", "Together these used 14 vCPU-minutes."]}}